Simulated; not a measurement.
{"formula": "Mg3Pd2Au", "space_group": "P4/mmm", "property": "optical response and colour of a metal", "method": {"name": "r²SCAN", "program": "dft", "known_error": "In our tests on 21 metals, its reflectance near 633 nm missed the measured one by 4 percentage points in the median, but by 19 to 28 in copper, TiN and AuAl₂, and in an earlier test by 38 in VN."}, "notes": ["The spectrum is that of independent particles, without local fields or spin–orbit coupling. The free electrons' damping isn't calculated, but taken as 0.1 eV. The transitions between bands are smeared by 0.1 eV, and their lifetimes, which would smooth peaks and dips, are left out.", "A reflectance is a flat surface's at normal incidence, and the colour is that of its mirror reflection in daylight. They and ε are means over polarisations. The film is free-standing and has that mean ε, and the sunlight is AM1.5G. The sphere is far smaller than the wavelength, and a value for a range is a mean over photon energy. The dip is the lowest clear local minimum from 390 to 750 nm, and its place is only rough.", "The lowest plasmon is taken as the first energy at which ε₁ rises through zero with an ε₂ under 2, or under 5 if that zero is sharp. The strongest peak of energy loss can lie far higher. Over 8 eV ε₁ often grazes zero, so the plasmon can be many eV wide, and another zero could have counted. Its energy hasn't been tested against measurement."], "values": {"unscreened_plasma_energy_of_free_electrons_eV": 7.45, "least_unscreened_plasma_energy_over_polarisations_eV": 7.32, "polarisation_of_plasmon_and_onset": "none, as they are those of the mean ε", "lowest_plasmon_eV": 13.85, "interband_onset_eV": null, "reflectance_percent": {"450 nm": 66, "550 nm": 66, "633 nm": 75, "650 nm": 78}, "permittivity_at_633_nm": {"ε1": -12, "ε2": 7.6}, "dip_in_reflectance": {"wavelength_nm": 520, "reflectance_percent": 63}, "interband_ε2": {"0.5 eV": 57, "0.75 eV": 32, "1 eV": 19, "1.25 eV": 10, "1.5 eV": 6.4, "2 eV": 7.3, "3 eV": 5.6, "5 eV": 3.0}, "plasmonic_quality_−ε1/ε2_at_633_nm": 1.5, "colour_CIELAB": {"L*": 86, "a*": 5, "b*": 1, "C*": 5}, "sunlight_absorbed_by_an_opaque_piece_percent": 20, "daylight_through_a_10_nm_film_percent": 39, "width_of_hyperbolic_range_eV": 0.0, "absorption_of_a_small_sphere_in_water_um2_per_um3": {"400 to 700 nm": 25, "700 to 1350 nm": 1.7}, "mean_interband_ε2_from_800_to_2500_nm": 22}, "structure": {"cell": {"a": 3.158, "c": 9.809}, "sites": [["Mg", "1a", 0, 0, 0], ["Mg", "2g", 0, 0, 0.3242], ["Pd", "2h", 0.5, 0.5, 0.1627], ["Au", "1d", 0.5, 0.5, 0.5]], "relaxed_in": "r²SCAN", "starting_structure": "a calculated one from the Alexandria database"}, "ground_state": {"method": "r²SCAN", "program": "dft", "energy_above_hull_meV_per_atom": 5, "magnetic_order": "none"}, "notes_on_the_results": {"notes": ["The free electrons' plasma energy is 7.45 eV (7.3 across c and 7.7 along c). The mean ε₁ first rises through zero at 7.09 eV, but with an ε₂ of 2.3 that is too damped to count as a plasmon. With such a loss a zero counts only if its width is under a fifth of its energy, and this one's width is more than that energy. The lowest zero that is sharp, or has little loss, is the plasmon at 13.85 eV.", "Up to 8 eV, the mean ε₂ of the transitions between bands has a local peak of 9.3 at 2.4 eV. It is already over 1 at 0.3 eV, the lowest energy that is looked at, so no onset is given. A clear window, in which it stays under 1 just above the plasmon, is looked for only where the plasmon lies under 5 eV.", "Between 0.5 and 5 eV, a small sphere of it in water absorbs with its most prominent peak at 4.80 eV, where its cross-section for each volume is 118 μm² per μm³ and ε is −1.8 + 3.1i for the polarisation that absorbs most. The sphere's plasmon needs ε₁ near −3.5 and a small ε₂.", "From 7.01 eV to 7.22 eV, ε₁ is negative for one polarisation and positive for another. But to count as hyperbolic it has to be larger in size than ε₂ in both, and no such range is 0.05 eV wide. Within that stretch it comes nearest at 7.13 eV, where ε is 0.08 + 2.3i across c and −0.08 + 2.2i along c."]}, "run_times": {"this_property": ["r²SCAN single point with independent-particle optics (6 atoms, 588 k-points, 147-point k-mesh for the optics, 85 bands, k·p interpolation between the k-points): 42 s on 4 vCPUs (AMD EPYC)."]}}